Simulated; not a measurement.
{"formula": "C12H14O5S", "space_group": "P-1", "property": "band gap", "method": {"name": "HSE06, without phonons or spin–orbit coupling, but for the values that name the coupling", "program": "dft", "known_error": "In our tests on crystals of molecules or rare-gas atoms, HSE06's gap was 2 to 4.6 eV narrower than our G₀W₀'s and 3.8 narrower than one measured band gap, though 0.3 above one edge of absorption."}, "notes": ["Coordinates of k are in the reciprocal axes of the conventional cell."], "values": {"band_gap_eV": 5.99, "gap_type": "indirect", "valence_top_at": "zone-boundary point k = (0.5, −0.5, 0)", "conduction_bottom_at": "zone-boundary point k = (0, 0.5, −0.5)", "least_direct_gap_eV": 6.06, "least_direct_gap_at": "zone-boundary point k = (0, 0.5, −0.5)", "band_gap_with_spin_orbit_eV": 5.99}, "structure": {"cell": {"a": 5.754, "b": 8.79, "c": 12.142, "alpha": 94.97, "beta": 104.48, "gamma": 104.49}, "sites": [["C", "2i", 0.0253, 0.3988, 0.1106], ["C", "2i", 0.0284, 0.3249, 0.2233], ["C", "2i", 0.2012, 0.2168, 0.9809], ["C", "2i", 0.2405, 0.5489, 0.1805], ["C", "2i", 0.2253, 0.3183, 0.0881], ["C", "2i", 0.23, 0.9206, 0.3727], ["C", "2i", 0.243, 0.4751, 0.2935], ["C", "2i", 0.2297, 0.2436, 0.2027], ["C", "2i", 0.2542, 0.5613, 0.4058], ["C", "2i", 0.4008, 0.0805, 0.8768], ["C", "2i", 0.442, 0.467, 0.1599], ["C", "2i", 0.4439, 0.3925, 0.2723], ["H", "2i", 0.1342, 0.7311, 0.7493], ["H", "2i", 0.1425, 0.6016, 0.9551], ["H", "2i", 0.1215, 0.8937, 0.2823], ["H", "2i", 0.2422, 0.671, 0.171], ["H", "2i", 0.248, 0.0418, 0.41], ["H", "2i", 0.225, 0.1199, 0.2065], ["H", "2i", 0.2411, 0.4831, 0.4706], ["H", "2i", 0.2778, 0.966, 0.881], ["H", "2i", 0.3273, 0.1197, 0.7957], ["H", "2i", 0.4147, 0.9029, 0.3835], ["H", "2i", 0.3899, 0.6111, 0.6629], ["H", "2i", 0.424, 0.6605, 0.4385], ["H", "2i", 0.4095, 0.926, 0.1137], ["H", "2i", 0.3922, 0.4772, 0.8655], ["O", "2i", 0.0029, 0.1513, 0.9086], ["O", "2i", 0.0326, 0.6216, 0.387], ["O", "2i", 0.1857, 0.1925, 0.5733], ["O", "2i", 0.2146, 0.8158, 0.5669], ["O", "2i", 0.4193, 0.1958, 0.9732], ["S", "2i", 0.0658, 0.7946, 0.4494]], "relaxed_in": "r²SCAN+rVV10", "starting_structure": "a measured one from the Crystallography Open Database"}, "ground_state": {"method": "r²SCAN+rVV10", "program": "dft", "energy_above_hull_meV_per_atom": 373, "band_gap_eV": 4.81, "magnetic_order": "none"}, "notes_on_the_results": {"notes": ["Spin–orbit coupling doesn't change the gap in r²SCAN on this structure, and so is taken not to change HSE06's."]}, "run_times": {"this_property": ["HSE06 single point with band energies (64 atoms, 12 k-points, bands at 5 k-points): 17 s on 32 vCPUs (AMD EPYC).", "r²SCAN single point, 2 runs (64 atoms): 14 s (24 k-points) and 25 s (84 k-points) on 16 vCPUs (Intel Xeon).", "r²SCAN single point with band energies, 3 runs (64 atoms, 24 k-points): from 22 s (bands at 45 k-points) to 57 s (bands at 111 k-points) on 16 vCPUs, summing to 1.9 min.", "r²SCAN+SOC single point with band energies (64 atoms, 24 k-points, with a search for the band edges over many further k-points): 48 s on 16 vCPUs (Intel Xeon).", "Together these used 62 vCPU-minutes.", "Of these, the runs added for a study of the band edges with spin–orbit coupling (methods run: r²SCAN, r²SCAN+SOC) used 53 vCPU-minutes.", "A calculation may also rest on runs that weren't added for it."]}}